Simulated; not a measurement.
{"formula": "Ti5Ge3C", "space_group": "P6_3/mcm", "property": "optical response and colour of a metal", "method": {"name": "r²SCAN", "program": "dft", "known_error": "In our tests on 21 metals, its reflectance near 633 nm missed the measured one by 4 percentage points in the median, but by 19 to 28 in copper, TiN and AuAl₂, and in an earlier test by 38 in VN."}, "notes": ["The spectrum is that of independent particles, without local fields or spin–orbit coupling. The free electrons' damping isn't calculated, but taken as 0.1 eV. The transitions between bands are smeared by 0.1 eV, and their lifetimes, which would smooth peaks and dips, are left out.", "A reflectance is a flat surface's at normal incidence, and the colour is that of its mirror reflection in daylight. They and ε are means over polarisations. The film is free-standing and has that mean ε, and the sunlight is AM1.5G. The sphere is far smaller than the wavelength, and a value for a range is a mean over photon energy.", "The lowest plasmon is taken as the first energy at which ε₁ rises through zero with an ε₂ under 2, or under 5 if that zero is sharp. The strongest peak of energy loss can lie far higher. Over 8 eV ε₁ often grazes zero, so the plasmon can be many eV wide, and another zero could have counted. Its energy hasn't been tested against measurement."], "values": {"unscreened_plasma_energy_of_free_electrons_eV": 2.65, "least_unscreened_plasma_energy_over_polarisations_eV": 2.24, "polarisation_of_plasmon_and_onset": "along c", "lowest_plasmon_eV": 18.56, "interband_onset_eV": null, "reflectance_percent": {"450 nm": 46, "550 nm": 52, "633 nm": 50, "650 nm": 50}, "permittivity_at_633_nm": {"ε1": 8.0, "ε2": 22}, "interband_ε2": {"0.5 eV": 54, "0.75 eV": 28, "1 eV": 23, "1.25 eV": 22, "1.5 eV": 24, "2 eV": 22, "3 eV": 16, "5 eV": 13}, "colour_CIELAB": {"L*": 77, "a*": -4, "b*": 5, "C*": 7}, "sunlight_absorbed_by_an_opaque_piece_percent": 48, "daylight_through_a_10_nm_film_percent": 21, "width_of_hyperbolic_range_eV": 0.0, "absorption_of_a_small_sphere_in_water_um2_per_um3": {"400 to 700 nm": 12, "700 to 1350 nm": 4.7}, "mean_interband_ε2_from_800_to_2500_nm": 28}, "structure": {"cell": {"a": 7.535, "c": 5.273}, "sites": [["Ti", "4d", "1/3", "2/3", 0], ["Ti", "6g", 0.226, 0, 0.25], ["Ge", "6g", 0.5953, 0, 0.25], ["C", "2b", 0, 0, 0]], "relaxed_in": "r²SCAN", "starting_structure": "a guess, made by putting other elements into another crystal's structure, and relaxing or resizing it with learned potentials"}, "ground_state": {"method": "r²SCAN", "program": "dft", "energy_above_hull_meV_per_atom": 0, "magnetic_order": "none"}, "notes_on_the_results": {"notes": ["The free electrons' plasma energy is 2.65 eV (2.2 across c and 3.3 along c). The plasmon is given for light polarised along c, where the crystal conducts best. That polarisation's ε₁ first rises through zero at 0.92 eV, but with an ε₂ of 28 that is too damped to count as a plasmon. The lowest zero that is sharp, or has little loss, is the plasmon at 18.56 eV.", "For light polarised along c, the ε₂ of the transitions between bands is already over 1 at 0.3 eV, the lowest energy that is looked at, so no onset is given. A clear window, in which it stays under 1 just above the plasmon, is looked for only where the plasmon lies under 5 eV.", "At 633 nm, depending on the polarisation, it reflects 47% across c and 57% along c, a contrast of 10 points.", "The absorption of a small sphere of it in water has no strong, clear peak between 0.5 and 5 eV, but rises to 37 μm² per μm³ by 5 eV. The sphere's plasmon needs ε₁ near −3.5 and a small ε₂.", "From 2.27 eV to 3.39 eV, ε₁ is negative for one polarisation and positive for another, and that is the widest of several such stretches. But to count as hyperbolic it has to be larger in size than ε₂ in both, and no such range is 0.05 eV wide. Within that stretch it comes nearest at 2.56 eV, where ε is 4.3 + 15i across c and −4.4 + 16i along c."]}, "run_times": {"this_property": ["r²SCAN single point with independent-particle optics (18 atoms, 288 k-points, 238 bands, k·p interpolation between the k-points): 2.9 min on 4 vCPUs (AMD EPYC)."]}}